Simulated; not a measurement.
{"formula": "B4C", "space_group": "Cm", "property": "the electronic and static permittivities, Born charges and optical vibrations at Γ", "method": {"name": "the dielectric response, starting from the crystal as relaxed in r²SCAN+D3", "program": "our DFT code", "run_in": "r²SCAN+D3", "as_run": ["Our DFT code calculated the response to a field and the vibrations at Γ by perturbation theory in r²SCAN+D3, for the relaxed crystal."], "by_quantity": ["birefringence: r²SCAN+D3, of the electrons alone, at long wavelengths; in size", "refractive index: r²SCAN+D3, of the electrons alone, at long wavelengths"], "in_general": "Perturbation theory gives the electronic permittivity and, except in most magnets, the Born charges. Where it can't take the ground state's functional, another stands in. Harmonic vibrations give the ions' part. Against measurements, r²SCAN's electronic permittivity was typically 5% off (HSE06's 2%), at worst 31% high or 66% low, and the top frequency 3%. Across 120 crystals, r²SCAN's static permittivity was typically 4% off below 20, and 21% above. Our DFT code gives the electrons' response and force constants. A repeat uses VASP. Our own scripts take slopes where runs give only forces or Berry phases, impose symmetry and sum rules, find the modes, and apply Gonze and Lee's formulas.", "caveats": ["Real boron carbide has mostly B₁₁C icosahedra and C–B–C chains, and is rhombohedral because the C takes different places in different icosahedra. In this ordered monoclinic model it always takes the same."]}, "notes": ["Our DFT code calculated the response to a field and the vibrations at Γ by perturbation theory in r²SCAN+D3, for the relaxed crystal."], "structure": {"cell": {"a": 8.728, "b": 5.579, "c": 5.03, "beta": 118.77}, "sites": [["B", "2a", 0, 0, 0], ["B", "2a", 0.1851, 0, 0.6569], ["B", "2a", 0.3833, 0, 0.6312], ["B", "2a", 0.6939, 0, 0.8082], ["B", "4b", 0.0247, 0.1625, 0.3242], ["B", "4b", 0.1327, 0.2568, 0.1185], ["B", "4b", 0.2508, 0.2544, 0.5142], ["B", "4b", 0.3566, 0.161, 0.3039], ["C", "2a", 0.1965, 0, 0.9944], ["C", "2a", 0.5726, 0, 0.9233], ["C", "2a", 0.8179, 0, 0.7008]], "relaxed_in": "r²SCAN+D3", "starting_structure": "a calculated one from the Materials Project"}, "values": {"electronic_permittivity": 6.77, "static_permittivity": 7.8, "refractive_index": 2.603, "birefringence": 0.038, "lowest_optical_vibration_at_Γ_in_cm⁻¹": 388, "highest_vibration_at_Γ_without_the_longitudinal_shift_in_cm⁻¹": 1629, "highest_vibration_at_Γ_with_the_longitudinal_shift_in_cm⁻¹": 1659}, "notes_on_the_results": {"notes": ["Electronic permittivity ε∞, with the ions held: 6.82 along b, and from 6.65 to 6.85 in the plane of a and c, with a mean of 6.77. Well below the gap and above the vibrations, the mean gives a refractive index of 2.603, and the birefringence is 0.038.", "Born charges in e, as means over directions, with their range over an element's sites: B −0.20 to +2.41, C −1.88 to −0.71.", "Static permittivity, with the ions free and the cell held: 8.24 along b, and from 7.24 to 8.04 in the plane of a and c, with a mean of 7.84. Of the 1.07 that the ions add to the mean, 0.26 comes from the vibration at 422 cm⁻¹ (kinetic energy 98% B), 0.26 from that at 388 cm⁻¹ (92% B) and 0.09 from that at 1121 cm⁻¹ (70% B and 30% C). The polar vibrations' mean frequency, weighted by what each adds and taken over inverse squares, is 525 cm⁻¹.", "Optical vibrations at Γ, without the longitudinal shift, run from 388 to 1629 cm⁻¹, and number 42. The lowest one's kinetic energy is 92% B, and the highest one's 64% B and 36% C. With the field that a long polar wave brings, the highest frequency in any direction is 1659 cm⁻¹."]}, "run_times": {"this_calculation": ["Our DFT code, r²SCAN+D3 DFPT Γ-point phonons, permittivity and Born charges with their ground state (15 atoms, 80 k-points, 96-point k-mesh for the field's response in a reduced basis): 2.2 min on 16 vCPUs (Intel Xeon)."]}}